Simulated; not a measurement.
{"formula": "RbK3ZnSb2", "space_group": "P6_3/mmc", "property": "orbital make-up of the electronic states", "method": {"name": "r²SCAN+rVV10, with Löwdin's projections of the states", "program": "our DFT code", "known_error": "In our tests on 61 crystals, our DFT code and VASP agreed within 0.05 eV on a centre and 1 point on a share nine times in ten, but another choice of orbitals often changes a share by 10 to 60% of itself, and typically moves a centre by 0.1 eV, or by 0.3 for an early metal's d and 0.7 for a metal's p."}, "notes": ["Our DFT code projects the states on free atoms' orbitals, made orthogonal by Löwdin's method, and our own script averages over energy, so counts and shares are approximate.", "A shell's centre is the mean energy of the middle 80% of its filled states, over all its element's atoms, and its marks are the means around their 10% and 90% points. Its count includes its share of the bonds, so a formally empty shell has one too.", "In our tests against measurement (in arXiv:1505.05245 and arXiv:2007.11150), r²SCAN put the d states of Zn and Cd 1.6 to 3.2 eV too high.", "Energies are from the valence-band top, and states are counted down to −17 eV. A shell may have gaps between its marks, so its centre is a mean and needn't be a level. Weight in a distant band can pull a mark far out, and the centre too.", "The shares of the highest filled and the lowest empty state are means over any states that are degenerate with them. Those within 0.3 eV can differ, since a flatter band nearby can outweigh that state.", "These states are calculated without spin–orbit coupling, which would split Rb 4p and Sb 5p.", "The remaining notes are on the crystal's structure and ground state.", "The gap in r²SCAN+rVV10 is typically 20 to 30% too narrow, by our tests.", "With spin–orbit coupling a gap in r²SCAN+rVV10 is usually too narrow, so it needn't be nearer the real one than the gap without."], "caution": "Some of these results are doubtful; see the notes after them.", "structure": {"cell": {"a": 6.052, "c": 17.306}, "sites": [["Rb", "2b", 0, 0, 0.25], ["K", "2a", 0, 0, 0], ["K", "4f", "1/3", "2/3", 0.5976], ["Zn", "2c", "1/3", "2/3", 0.25], ["Sb", "4f", "1/3", "2/3", 0.1075]], "relaxed_in": "r²SCAN+rVV10", "starting_structure": "a calculated one, made by putting other elements into a structure from the Materials Project or the Crystallography Open Database and relaxing it with the learned potential PET-OMat"}, "values": {"filled_shells": {"Rb 4p": {"electrons_per_atom": 6.0, "centre_eV": -12.1, "lower_mark_eV": -12.1, "upper_mark_eV": -12.1}, "K 3p": {"electrons_per_atom": 6.0, "centre_eV": -14.52, "lower_mark_eV": -14.9, "upper_mark_eV": -14.3}, "Zn 3d": {"electrons_per_atom": 10.0, "centre_eV": -6.84, "lower_mark_eV": -7.1, "upper_mark_eV": -6.6}, "Sb 5s": {"electrons_per_atom": 1.8, "centre_eV": -7.99, "lower_mark_eV": -8.7, "upper_mark_eV": -5.4}, "Sb 5p": {"electrons_per_atom": 4.7, "centre_eV": -0.82, "lower_mark_eV": -2.5, "upper_mark_eV": -0.2}}, "shares_within_0.3_eV_of_the_valence_band_top_percent": {"Sb 5p": 92, "Zn 3d": 1, "the rest": 7}, "shares_within_0.3_eV_of_the_conduction_band_bottom_percent": {"Sb 5p": 9, "Sb 5s": 6, "the rest": 86}, "shares_of_the_highest_filled_state_percent": {"Sb 5p": 94, "Zn 3d": 1, "the rest": 5}, "shares_of_the_lowest_empty_state_percent": {"Sb 5s": 25, "Sb 5p": 6, "Zn 3d": 1, "the rest": 68}}, "ground_state": {"method": "r²SCAN+rVV10", "program": "our DFT code", "energy_above_hull_meV_per_atom": 1, "magnetic_order": "none"}, "notes_on_the_results": {"notes": ["The highest energy at which Rb 4p holds most of the states is −12.07 eV, and the next band begins 3.30 eV above that. The highest energy at which K 3p holds most of the states is −14.32 eV, and the next band begins 2.15 eV above that.", "The rest of the states lies in shells that aren't named, such as most elements' outer s, or in no orbital, as between the atoms. At the conduction-band bottom it is so large that the named shells are a poor description. Most metals' empty p shells aren't projected on, so their neighbours' counts and shares take in part of that weight.", "The remaining notes are on the crystal's structure and ground state.", "The crystal's relaxation began in space group C222_1 with 14 atoms in the primitive cell, and ended within 0.03 Å of the higher symmetry of space group P6_3/mmc."]}, "run_times": {"this_property": ["Our DFT code, r²SCAN+rVV10 single point with density of states (14 atoms, 75 k-points, 484-point k-mesh for the density of states): 3.1 min on 16 vCPUs (Intel Xeon)."]}}